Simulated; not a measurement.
{"fragment": "CH2CHCHCHO", "formula": "C4H5O", "face": "Ir(211)", "about": "Part of a network of reactions for the thermal atomic layer deposition of Ir on itself. The slab was cut from the crystal at rev-vdW-DF2's lattice (a = 3.859 Å), and is 8.5 Å thick, with its lowest 50% of atoms held. It has (111) terraces three atoms wide, between (100) steps. In rev-vdW-DF2's tests of this slab with Cl, CO and an adatom, a finer k-mesh than the energies' moved an energy of adsorption by up to 0.008 eV (0.4%), a wider cell (where the site was the same) by 0.009 eV (0.5%), and more held layers by 0.02 eV (1.2%), where the percentages are of those energies' mean size.", "method": "Plane-wave PAW DFT. rev-vdW-DF2 made the structures and vibrations, from starts that learned potentials proposed, and r²SCAN+rVV10, optB88-vdW and RPBE are single points on those structures. optB88-vdW is close kin to rev-vdW-DF2, so their agreement shows little, and RPBE has no dispersion, so it binds large fragments too weakly. A star marks what is adsorbed. Each fragment is alone in its cell on a clean face, where a film that grows is crowded and rough. Energies are electronic, with no zero-point energy unless they say so. The slab is Ir72, with its lowest 36 atoms held, in a cell of 1.09 nm² by 25 Å, with a dipole correction. Its k-mesh is 2×2 shifted for structures and 3×3 shifted for energies, which are extrapolated from a Gaussian smearing of 0.2 eV. Each energy had a search for lower electronic states. rev-vdW-DF2's also tested for a magnet, and the other methods have spin only where it found one. Free molecules and solids were relaxed in rev-vdW-DF2 too, in cells and meshes of their own, and each method has one cutoff for them and the slab. Atoms count as bonded within 1.22 times the sum of their covalent radii plus 0.1 Å, and hollows of different stacking aren't told apart. Wavenumbers are with the slab held still, so by the reduced mass the stretch of a bond to one of its atoms is too low, by up to about half where that atom is much the lighter.", "search": "The learned potential PET-MAD relaxed 112 starts, which were made by docking it at random sites. It then tried 96 changes to the lowest. Another learned potential relaxed 144 more starts. DFT relaxed 3 of the proposed structures.", "known_errors": ["Against 9 binding energies of H, O and small molecules on Ru, Rh and Ir, derived from measurements, the mean absolute error was 0.33 eV (29% of the mean size) in rev-vdW-DF2, 0.49 (43%) in r²SCAN+rVV10, 0.33 (29%) in optB88-vdW and 0.29 (25%) in RPBE. In rev-vdW-DF2, all of them were too strong. RPBE's error is mostly that of NH₃ and two alkanes, which it binds too weakly or not at all. In rev-vdW-DF2, 7 differences between them of over 0.2 eV (0.61 on average) were 25% off, and 100% had the right sign. So rev-vdW-DF2 missed our pass mark (0.2 eV and 25%, with differences under 50% off and 85% right in sign). Trends between faces are barely tested. No measured case had a halogen, a precursor or a large ligand, or was on Mo or a compound.", "A random 75 early fragments were searched again, about three times as hard and from another seed. In rev-vdW-DF2 that found a state over 0.1 eV lower (3% of a mean formation energy) in 6 of them, by at most 0.8 eV. The larger ones among them had had about 50 to 65 starts on PET-MAD, where later ones have 112."], "first_starts_that_became_something_else_on_PET-MAD": {"CH2CHCHCO* + H*": 5, "CH2CCHCHO* + H*": 1}, "formation_energy_eV": {"reaction": "4 CH4(g) + H2O(g) → CH2CHCHCHO* + 6.5 H2(g)", "rev-vdW-DF2": 2.09, "r²SCAN+rVV10": 2.25, "optB88-vdW": 2.12, "RPBE": 3.73, "range": "1.64 eV, 64% of their mean size (0.16 eV without RPBE)", "signs": "agree"}, "in_rev-vdW-DF2": {"bonded": "C to 1 Ir (×4); O to 1 Ir", "bonds_to_the_slab_Å": {"C1–Ir(s)": [2.14], "C4–Ir(s)": [2.46], "C6–Ir(s)": [2.13], "C8–Ir(s)": [2.25], "O10–Ir(s)": [2.02]}, "own_bonds_Å": {"C1–C4": 1.44, "C4–C6": 1.45, "C6–C8": 1.45, "C8–O10": 1.34}, "bader_charge_e": -0.4, "bader_charges_e": {"C1": -0.11, "C4": -0.08, "C6": -0.09, "C8": 0.56, "O10": -0.98}, "work_function_eV": {"clean": 5.53, "with_it": 4.96}, "d_band_centre_of_the_bonded_atoms_when_clean_eV": -1.9, "largest_move_of_a_slab_atom_Å": 0.09, "wavenumbers_cm-1": "65 82 115 226 316 345 432 468 480 520 526 728 837 848 899 944 947 1075 1130 1158 1209 1239 1357 1403 1443 2957 3000 3042 3068 3079", "poses_and_their_eV_above_it_on_the_structures_mesh": [["C to 1 Ir (×4); O to 1 Ir", 0.0], ["C to 1 Ir (×4); O to 1 Ir", 0.06]], "structure_Å": "C1 0.00 0.00 2.21; H2 -0.64 -0.80 2.60; H3 -0.24 0.99 2.61; C4 1.40 -0.29 2.02; H5 2.08 0.56 1.96; C6 2.01 -1.60 2.16; H7 1.48 -2.44 2.61; C8 3.43 -1.67 1.87; H9 4.00 -0.73 1.82; O10 4.15 -2.79 1.99; Ir(s) -0.07 0.06 0.08; Ir(s) 2.11 -1.64 0.03; Ir(s) 4.18 -3.43 0.07"}, "run_times": ["a search for a fragment's poses with the learned potential PET-MAD (82 atoms): 564 s on 16 vCPUs (AMD EPYC).", "relaxations with a learned potential, and not DFT (82 atoms): 27 s on one shared H100.", "rev-vdW-DF2 relaxation of a slab, 4 runs (72 to 82 atoms): 37 to 479 s each on 16 vCPUs (AMD EPYC, Intel Xeon).", "rev-vdW-DF2 single point on a slab, with a search for lower electronic states, 3 runs (72 to 82 atoms): 23 to 523 s each on 16 vCPUs (AMD EPYC).", "r²SCAN+rVV10 single point on a slab, with a search for lower electronic states, 2 runs (72 to 82 atoms): 120 to 654 s each on 16 vCPUs (AMD EPYC, Intel Xeon).", "optB88-vdW single point on a slab, with a search for lower electronic states, 2 runs (72 to 82 atoms): 48 to 132 s each on 16 vCPUs (AMD EPYC, Intel Xeon).", "RPBE single point on a slab, with a search for lower electronic states, 2 runs (72 to 82 atoms): 37 to 45 s each on 16 vCPUs (AMD EPYC).", "rev-vdW-DF2 force constants of an adsorbate by finite differences in the DFT code, 2 runs (82 atoms): 757 to 2,499 s each on 16 vCPUs (Intel Xeon)."]}